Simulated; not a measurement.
{"formula": "Sr2CuAu4Al3", "space_group": "P-4m2", "property": "optical response and colour of a metal", "method": {"name": "r²SCAN", "program": "dft", "known_error": "In our tests on 21 metals, its reflectance near 633 nm missed the measured one by 4 percentage points in the median, but by 19 to 28 in copper, TiN and AuAl₂, and in an earlier test by 38 in VN."}, "notes": ["The spectrum is that of independent particles, without local fields or spin–orbit coupling. The free electrons' damping isn't calculated, but taken as 0.1 eV. The transitions between bands are smeared by 0.1 eV, and their lifetimes, which would smooth peaks and dips, are left out.", "A reflectance is a flat surface's at normal incidence, and the colour is that of its mirror reflection in daylight. They and ε are means over polarisations. The film is free-standing and has that mean ε, and the sunlight is AM1.5G. The sphere is far smaller than the wavelength, and a value for a range is a mean over photon energy.", "r²SCAN puts the filled d bands of Au too high, so any transitions from them begin too low, in a true metal by some tenths of an eV.", "The lowest plasmon is taken as the first energy at which ε₁ rises through zero with an ε₂ under 2, or under 5 if that zero is sharp. The strongest peak of energy loss can lie far higher. Over 8 eV ε₁ often grazes zero, so the plasmon can be many eV wide, and another zero could have counted. Its energy hasn't been tested against measurement."], "structure": {"cell": {"a": 4.536, "c": 10.226}, "sites": [["Sr", "2g", 0, 0.5, 0.245], ["Cu", "1a", 0, 0, 0], ["Au", "1c", 0.5, 0.5, 0.5], ["Au", "1d", 0, 0, 0.5], ["Au", "2g", 0, 0.5, 0.8728], ["Al", "1b", 0.5, 0.5, 0], ["Al", "2g", 0, 0.5, 0.623]], "relaxed_in": "r²SCAN", "starting_structure": "a calculated one from the Alexandria database"}, "values": {"unscreened_plasma_energy_of_free_electrons_eV": 4.92, "least_unscreened_plasma_energy_over_polarisations_eV": 3.59, "polarisation_of_plasmon_and_onset": "across c", "lowest_plasmon_eV": 8.77, "interband_onset_eV": null, "reflectance_percent": {"450 nm": 62, "550 nm": 71, "633 nm": 73, "650 nm": 73}, "permittivity_at_633_nm": {"ε1": -15, "ε2": 14}, "interband_ε2": {"0.5 eV": 87, "0.75 eV": 52, "1 eV": 39, "1.25 eV": 29, "1.5 eV": 24, "2 eV": 13, "3 eV": 6.0, "5 eV": 5.3}, "plasmonic_quality_−ε1/ε2_at_633_nm": 1.0, "colour_CIELAB": {"L*": 87, "a*": 0, "b*": 7, "C*": 7}, "sunlight_absorbed_by_an_opaque_piece_percent": 28, "daylight_through_a_10_nm_film_percent": 33, "width_of_hyperbolic_range_eV": 0.0, "absorption_of_a_small_sphere_in_water_um2_per_um3": {"400 to 700 nm": 26, "700 to 1350 nm": 3.9}, "mean_interband_ε2_from_800_to_2500_nm": 42}, "ground_state": {"method": "r²SCAN", "program": "dft", "energy_above_hull_meV_per_atom": 63, "magnetic_order": "none"}, "notes_on_the_results": {"notes": ["The free electrons' plasma energy is 4.92 eV (5.5 across c and 3.6 along c). The plasmon is given for light polarised across c, where the crystal conducts best. That polarisation's ε₁ first rises through zero at 4.47 eV, but with an ε₂ of 3.0 that is too damped to count as a plasmon. With such a loss a zero counts only if its width is under a fifth of its energy, and this one's width is 1.53 eV. The lowest zero that is sharp, or has little loss, is the plasmon at 8.77 eV. By axis, the lowest plasmons are: none under 8 eV (a zero at 4.47 eV is too damped) across c and 4.04 eV along c.", "Up to 8 eV, the mean ε₂ of the transitions between bands has a local peak of 5.5 at 5.2 eV. For light polarised across c, the ε₂ of the transitions between bands is already over 1 at 0.3 eV, the lowest energy that is looked at, so no onset is given. A clear window, in which it stays under 1 just above the plasmon, is looked for only where the plasmon lies under 5 eV.", "At 633 nm, depending on the polarisation, it reflects 71% across c and 77% along c, a contrast of 6 points.", "Between 0.5 and 5 eV, a small sphere of it in water absorbs with its most prominent peak at 3.84 eV, where its cross-section for each volume is 113 μm² per μm³ and ε is −3.2 + 3.3i for the polarisation that absorbs most. The sphere's plasmon needs ε₁ near −3.5 and a small ε₂.", "From 4.04 eV to 4.46 eV, ε₁ is negative for one polarisation and positive for another, and that is the widest of several such stretches. But to count as hyperbolic it has to be larger in size than ε₂ in both, and no such range is 0.05 eV wide. Within that stretch it comes nearest at 4.21 eV, where ε is −1.2 + 2.7i across c and 1.2 + 2.8i along c."]}, "run_times": {"this_property": ["r²SCAN single point with independent-particle optics (10 atoms, 294 k-points, 147-point k-mesh for the optics, 137 bands, k·p interpolation between the k-points): 1.9 min on 4 vCPUs (AMD EPYC)."]}}